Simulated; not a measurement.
{"formula": "K2RuF8", "space_group": "C2/m", "property": "relaxed structure and formation energy", "method": {"name": "r²SCAN", "program": "dft", "known_error": "On oxides and halides in our tests, it missed measured formation enthalpies by 0.07 eV per atom and volumes by 1% on average. Its competing phases and elements may have used any of our builds. Put on one zero, their energies agreed within 0.13 meV per atom in nine of ten, but about one magnetic run in fifty ended in another state."}, "notes": ["The hull is built from a list of measured and predicted phases of these elements, in the same method. Most of those were relaxed by a learned potential and then loosely by DFT, which in a few left the potential's cell as it was.", "In our tests the cohesive energies of 22 transition metals missed by 0.4 eV per atom on average, and a compound carries its elements' errors in proportion.", "A label such as F1 counts that element's sites, in the structure's order.", "The formation energy is relative to bcc K, hcp Ru and F₂ molecules.", "Our list of phases has no other structure of this formula, so none was compared.", "Its gap is called direct or indirect in the zone of the magnetic cell, which is twice as large as the crystal's primitive cell and folds its bands.", "The calculation leaves out spin–orbit coupling, which is strong on Ru, and can change or remove the moments, and with them the order and any gap.", "r²SCAN can choose the wrong magnetic order, or give one to a crystal that really has none."], "caution": "Some of these results are doubtful; see the notes after them.", "values": {"formation_energy_eV_per_atom": -2.259, "energy_above_hull_meV_per_atom": 31, "cohesive_energy_eV_per_atom": 3.63, "band_gap_eV": 2.06, "gap_is_direct": false, "least_direct_gap_eV": 2.08, "density_g_per_cm3": 2.81, "volume_Å3_per_atom": 17.79, "magnetic_order": "antiferromagnetic", "kind_of_order_is_decided_in_this_method": false, "net_moment_μB_per_formula_unit": 0.0, "dimensions_of_bonding": 3, "is_polar": false, "nearest_neighbours_Å": {"Ru–F": 1.86, "F–F": 1.98, "K–F": 2.6}, "neighbours": {"K": "8 F at 2.60 to 2.83 Å", "Ru": "6 F (2 at 1.86 and 4 at 1.87 Å) [RuF₆ octahedron]", "F1": "1 Ru at 1.86 Å and 1 K at 2.67 Å", "F2": "1 F at 1.98 Å and 3 K (1 at 2.60, 1 at 2.61 and 1 at 2.70 Å)", "F3": "1 Ru at 1.87 Å and 2 K at 2.73 and 2.83 Å"}, "shortest_distances_of_other_pairs_Å": {"K–K": 3.73, "K–Ru": 3.83}, "lowest_mixture_of_other_formulas": [{"formula": "KRuF6", "space_group": "R-3m", "share_of_atoms": 0.727, "formation_energy_eV_per_atom": -2.381, "structure_is_from": "the Materials Project"}, {"formula": "KF2", "space_group": "I4/mmm", "share_of_atoms": 0.273, "formation_energy_eV_per_atom": -2.048, "structure_is_from": "our own calculations"}], "energy_above_that_mixture_meV_per_atom": 31}, "structure": {"cell": {"a": 10.968, "b": 7.963, "c": 4.898, "beta": 113.78}, "sites": [["K", "4i", 0.3297, 0, 0.6931], ["Ru", "2a", 0, 0, 0], ["F", "4i", 0.1063, 0, 0.7855], ["F", "4i", 0.4301, 0, 0.2941], ["F", "8j", 0.1112, 0.165, 0.2495]], "relaxed_in": "r²SCAN", "before_relaxation": {"source": "a calculated one from the Alexandria database", "space_group": "C2/m", "cell": {"a": 11.11, "b": 8.125, "c": 5.034, "beta": 113.5}, "sites": [["K", "4i", 0.3302, 0, 0.6926], ["Ru", "2a", 0, 0, 0], ["F", "4i", 0.1068, 0, 0.7871], ["F", "4i", 0.4299, 0, 0.2966], ["F", "8j", 0.1114, 0.1645, 0.2461]]}}, "notes_on_the_results": {"notes": ["DFT reaches this structure both by itself and after a learned potential has taken the relaxation's first steps. No distortion of lower symmetry was looked for, except any that an order of spins or orbitals brings, so the crystal may be unstable against one.", "The lowest orders that were compared lie within 1 meV per magnetic atom of each other, so in this method the crystal would order only below about 10 K, if at all, unless other pairs of spins couple more strongly.", "The magnetic order is undecided, since the lowest states are too close to rank with confidence.", "Without a U, the gap in r²SCAN of a compound with moments on an open d shell can be several times too narrow."]}, "run_times": {"relaxation_and_ground_state": ["The learned potential PET-MAD, first guess at the structure, which DFT may not use (11 atoms): 19 s on 4 vCPUs (AMD EPYC).", "r²SCAN single point, 9 runs (11 atoms): from 9 s (45 k-points, light settings) to 28 s (48 k-points, spin-polarised) on 4 vCPUs (Intel Xeon), summing to 2.9 min.", "r²SCAN single point, 8 runs (spin-polarised): from 7 s (22 atoms, 32 k-points, light settings) to 53 s (44 atoms, 20 k-points, light settings) on 16 vCPUs (Intel Xeon), summing to 2.4 min.", "r²SCAN relaxation, 3 runs (11 atoms, spin-polarised): from 6 s (45 k-points, 2 steps) to 35 s (224 k-points, 10 steps) on 16 vCPUs (Intel Xeon), summing to 51 s.", "r²SCAN single point, 20 runs (spin-polarised, light settings): from 13 s (22 atoms, 16 k-points) to 34 s (22 atoms, 24 k-points) on 4 vCPUs (Intel Xeon), summing to 7.5 min.", "r²SCAN single point with band energies, 2 runs (22 atoms, 112 k-points, spin-polarised): 1.7 min (bands at 132 k-points) and 1.9 min (bands at 75 k-points) on 16 vCPUs (Intel Xeon).", "Together these used 2.6 vCPU-hours."]}}